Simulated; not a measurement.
{"formula": "Ca4MgAl2Si3O14", "space_group": "P1", "property": "dielectric response", "method": {"name": "r²SCAN perturbation theory, at 0 K", "program": "dft", "known_error": "In our tests against measurements, in r²SCAN, electronic permittivities of main-group and closed-shell compounds were typically 4% too high (65 crystals), and static ones under 20 were 4% off (85, mostly measured at room temperature)."}, "notes": ["The indices and the reflectance, at normal incidence, hold well below the gap and above the vibrations, and the polarisability is by Clausius and Mossotti's relation. A single permittivity is a mean over directions, and the single index and the reflectance follow from the mean electronic permittivity. The principal indices are listed lowest first, and the birefringence is their spread.", "Tensors have x along a and y in the plane of a and b, and a Born tensor is that of the atom at its site's listed position, with a row for each direction of the field. An element's sites are numbered in the structure's order.", "The listed frequencies are harmonic, at Γ and transverse, with each degenerate set given once. Stability away from Γ wasn't calculated.", "The static permittivity is for a cell that keeps its shape, so it leaves out any part from a piezoelectric strain.", "The remaining notes are on the crystal's structure and ground state.", "The gap in r²SCAN is typically 20 to 30% too narrow, by our tests."], "structure": {"cell": {"a": 5.023, "b": 7.742, "c": 7.777, "alpha": 90.12, "beta": 89.68, "gamma": 89.62}, "sites": [["Ca", "1a", 0, 0, 0], ["Ca", "1a", 0.0238, 0.3421, 0.332], ["Ca", "1a", 0.0233, 0.849, 0.5247], ["Ca", "1a", 0.0347, 0.5292, 0.8442], ["Mg", "1a", 0.5222, 0.1776, 0.6641], ["Al", "1a", 0.5291, 0.6765, 0.1741], ["Al", "1a", 0.5688, 0.8137, 0.8133], ["Si", "1a", 0.4626, 0.0313, 0.3042], ["Si", "1a", 0.4741, 0.3224, 0.0303], ["Si", "1a", 0.585, 0.5349, 0.5222], ["O", "1a", 0.2275, 0.8096, 0.8139], ["O", "1a", 0.266, 0.5389, 0.5169], ["O", "1a", 0.3056, 0.0904, 0.477], ["O", "1a", 0.3316, 0.2924, 0.8483], ["O", "1a", 0.3312, 0.4989, 0.1093], ["O", "1a", 0.3242, 0.8483, 0.2467], ["O", "1a", 0.3469, 0.168, 0.1556], ["O", "1a", 0.7083, 0.6628, 0.6683], ["O", "1a", 0.7283, 0.6058, 0.3442], ["O", "1a", 0.7257, 0.7455, 0.0046], ["O", "1a", 0.7294, 0.3513, 0.5545], ["O", "1a", 0.7383, 0.9995, 0.7567], ["O", "1a", 0.7804, 0.0276, 0.3053], ["O", "1a", 0.792, 0.3239, 0.039]], "relaxed_in": "r²SCAN", "starting_structure": "a calculated one from the Materials Project"}, "values": {"static_permittivity": 10.4, "electronic_permittivity": 2.79, "ionic_permittivity": 7.57, "refractive_index": 1.67, "principal_refractive_indices": [1.667, 1.67, 1.673], "birefringence": 0.006, "reflectance_below_the_gap": 0.063, "electronic_polarisability_Å3_per_formula_unit": 27.0, "static_permittivity_tensor": [[7.36, -0.12, 0.25], [-0.12, 11.4, -0.2], [0.25, -0.2, 12.3]], "electronic_permittivity_tensor": [[2.79, 0, 0], [0, 2.78, 0.01], [0, 0.01, 2.79]], "born_charges_e": [{"site": "Ca1", "mean": 2.38, "tensor": [[2.41, -0.01, 0.05], [0.07, 2.34, 0.3], [0.11, 0.28, 2.39]]}, {"site": "Ca2", "mean": 2.4, "tensor": [[2.56, 0.02, -0.05], [-0.1, 2.32, 0.22], [-0.13, 0.2, 2.33]]}, {"site": "Ca3", "mean": 2.4, "tensor": [[2.43, 0.02, -0.04], [0.09, 2.29, -0.21], [-0.12, -0.21, 2.48]]}, {"site": "Ca4", "mean": 2.39, "tensor": [[2.47, -0.09, -0.02], [-0.13, 2.43, -0.23], [0.08, -0.25, 2.28]]}, {"site": "Mg", "mean": 1.91, "tensor": [[1.57, -0.01, 0.01], [0.01, 2.08, -0.02], [0, -0.01, 2.09]]}, {"site": "Al1", "mean": 2.66, "tensor": [[2.19, 0.03, -0.02], [-0.01, 2.92, 0.01], [0.02, -0.04, 2.88]]}, {"site": "Al2", "mean": 2.33, "tensor": [[2.49, 0.08, -0.01], [0.01, 2.2, 0.01], [-0.01, 0.05, 2.29]]}, {"site": "Si1", "mean": 2.9, "tensor": [[2.91, -0.05, -0.09], [-0.02, 2.95, -0.07], [0.01, 0.02, 2.83]]}, {"site": "Si2", "mean": 2.92, "tensor": [[2.92, 0.01, 0.07], [0.01, 2.98, -0.09], [0, -0.06, 2.85]]}, {"site": "Si3", "mean": 2.85, "tensor": [[2.97, -0.05, 0.08], [0.01, 2.73, 0.05], [-0.04, 0.12, 2.85]]}, {"site": "O1", "mean": -1.89, "tensor": [[-2.15, -0.02, 0.01], [0, -1.76, -0.08], [0.02, -0.08, -1.76]]}, {"site": "O2", "mean": -1.76, "tensor": [[-2.22, 0, -0.04], [-0.02, -1.52, -0.14], [-0.02, -0.16, -1.55]]}, {"site": "O3", "mean": -1.77, "tensor": [[-1.66, -0.03, 0.14], [-0.04, -1.68, -0.03], [0.23, -0.09, -1.96]]}, {"site": "O4", "mean": -1.75, "tensor": [[-1.58, 0.14, -0.13], [0.15, -1.66, -0.06], [-0.21, -0.11, -2.01]]}, {"site": "O5", "mean": -1.79, "tensor": [[-1.59, -0.05, -0.02], [0.04, -2.15, -0.28], [-0.01, -0.21, -1.64]]}, {"site": "O6", "mean": -1.77, "tensor": [[-1.56, 0.04, 0.06], [-0.05, -2.17, -0.31], [0.04, -0.22, -1.59]]}, {"site": "O7", "mean": -1.9, "tensor": [[-1.57, -0.04, 0.01], [-0.05, -2.14, 0.78], [-0.01, 0.68, -1.98]]}, {"site": "O8", "mean": -1.86, "tensor": [[-1.71, -0.09, -0.14], [-0.1, -1.87, -0.49], [-0.14, -0.58, -2.01]]}, {"site": "O9", "mean": -1.76, "tensor": [[-1.55, 0.07, -0.04], [0.05, -1.6, 0.24], [0.05, 0.29, -2.14]]}, {"site": "O10", "mean": -1.81, "tensor": [[-1.68, -0.1, 0.16], [-0.08, -1.72, 0.13], [0.08, 0.2, -2.02]]}, {"site": "O11", "mean": -1.75, "tensor": [[-1.64, 0.14, 0.16], [0.22, -1.99, 0.07], [0.19, 0.05, -1.62]]}, {"site": "O12", "mean": -1.82, "tensor": [[-1.74, 0.02, -0.08], [-0.04, -1.85, 0.05], [-0.09, 0.01, -1.87]]}, {"site": "O13", "mean": -1.75, "tensor": [[-2.13, 0, 0], [0.02, -1.54, 0.05], [-0.04, 0.07, -1.58]]}, {"site": "O14", "mean": -1.75, "tensor": [[-2.14, -0.02, -0.06], [-0.04, -1.59, 0.08], [-0.03, 0.05, -1.52]]}], "infrared_active_frequencies_cm-1": [54, 83, 90, 96, 130, 143, 149, 163, 169, 172, 173, 184, 185, 199, 203, 205, 215, 226, 231, 240, 242, 251, 254, 261, 271, 277, 284, 293, 300, 306, 320, 328, 354, 357, 374, 400, 403, 409, 440, 450, 463, 479, 486, 511, 527, 530, 584, 593, 608, 631, 638, 660, 670, 686, 709, 773, 831, 853, 855, 906, 909, 916, 928, 966, 974, 996, 1013, 1018, 1026], "permittivity_that_each_adds": [0.55, 0.09, 0.02, 0.33, 1.67, 1.04, 0.42, 0.04, 0.13, 0.05, 0.11, 0.02, 0.05, 0.03, 0.05, 0.01, 0.18, 0.2, 0.07, 0.09, 0.08, 0.01, 0.04, 0.22, 0.21, 0.06, 0.04, 0.08, 0.06, 0.01, 0.02, 0.1, 0.01, 0.04, 0.05, 0.18, 0.17, 0.11, 0.1, 0.01, 0.09, 0.05, 0.01, 0.02, 0.0, 0.01, 0.02, 0.03, 0.02, 0.01, 0.01, 0.03, 0.01, 0.0, 0.05, 0.04, 0.07, 0.06, 0.04, 0.04, 0.02, 0.04, 0.04, 0.02, 0.03, 0.03, 0.01, 0.03, 0.04], "other_optical_frequencies_cm-1": [], "highest_polar_longitudinal_frequency_cm-1": 1083}, "measured": ["Measured on Ca4MgAl2Si3O14 (phase not stated): refractive index 1.652 (at 589 nm, along c).", "Measured on Ca4MgAl2Si3O14 (phase not stated): refractive index 1.653 (at 589 nm, in the basal plane)."], "ground_state": {"method": "r²SCAN", "program": "dft", "energy_above_hull_meV_per_atom": 35, "magnetic_order": "none"}, "notes_on_the_results": {"notes": ["Of the 7.57 that the ions add to the mean permittivity, 1.67 comes from the vibration at 130 cm⁻¹ (kinetic energy 69% Ca and 24% O) and 1.04 from that at 143 cm⁻¹ (60% Ca and 29% O). The lowest vibration that adds 0.1 or more is at 54 cm⁻¹ (58% O and 35% Ca), and adds 0.55. The polar vibrations' mean frequency, weighted by what each adds and taken over inverse squares, is 130 cm⁻¹.", "The lowest optical vibration's kinetic energy is 58% O and 35% Ca, and the highest one's 56% O and 44% Si."]}, "run_times": {"this_property": ["r²SCAN DFPT Γ-point phonons, permittivity and Born charges with their ground state (24 atoms, 36 k-points, further k-points of its own for the field's response): 3.2 min on 16 vCPUs (Intel Xeon)."]}}